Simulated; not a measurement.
{"formula": "MnWO4", "space_group": "C2/c", "property": "orbital make-up of the electronic states", "method": {"name": "r²SCAN+U+rVV10 (U = 1.7 eV on Mn and 3 eV on W), with Löwdin's projections of the states", "program": "our DFT code", "known_error": "In our tests on eleven compounds of Cr to Ni, VASP's U, which acts on other orbitals than our DFT code's, gave the d states 1 to 9 points more of the valence edge, in one made the lowest empty state another band's, and moved the d states' centre up by up to 0.4 eV and the anion's p down by up to 0.6 in the five where those were compared, while another choice of orbitals often changes a share by 10 to 60% of itself."}, "notes": ["Our DFT code projects the states on free atoms' orbitals, made orthogonal by Löwdin's method, and our own script averages over energy, so counts and shares are approximate.", "A shell's centre is the mean energy of the middle 80% of its filled states, over all its element's atoms, and its marks are the means around their 10% and 90% points. Its count includes its share of the bonds, so a formally empty shell has one too.", "What a shell has below the lowest energy that is counted, as in the 2s bands of N, O and F, is left out, so its count can be short.", "Energies are from the valence-band top, and states are counted down to −12 eV. A shell may have gaps between its marks, so its centre is a mean and needn't be a level. Weight in a distant band can pull a mark far out, and the centre too.", "The U lowers the filled states of the shell that it acts on and raises the empty ones, so these figures depend on its size.", "The shares of the highest filled and the lowest empty state are means over any states that are degenerate with them. Those within 0.3 eV can differ, since a flatter band nearby can outweigh that state.", "The rest of the states lies in shells that aren't named, such as most elements' outer s, or in no orbital, as between the atoms. Most metals' empty p shells aren't projected on, so their neighbours' counts and shares take in part of that weight.", "These states are calculated without spin–orbit coupling, which would split W 5d.", "The remaining notes are on the crystal's structure and ground state.", "In our tests on oxides of divalent Mn or Ni, the gap in r²SCAN with a U was mostly too narrow, by up to 1.8 eV.", "r²SCAN+U+rVV10 can choose the wrong magnetic order, or give one to a crystal that really has none."], "caution": "The crystal's structure or ground state is in some doubt; see the notes after the results.", "structure": {"cell": {"a": 6.727, "b": 11.231, "c": 4.796, "beta": 130.86}, "sites": [["Mn", "4e", 0, 0.1372, 0.25], ["W", "4e", 0, 0.6001, 0.25], ["O", "8f", 0.1786, 0.3015, 0.6926], ["O", "8f", 0.232, 0.4581, 0.2339]], "relaxed_in": "r²SCAN+U+rVV10 (U = 1.7 eV on Mn and 3 eV on W)", "starting_structure": "a calculated one from the Alexandria database"}, "values": {"filled_shells": {"Mn 3d": {"electrons_per_atom": 5.1, "centre_eV": -2.07, "lower_mark_eV": -4.7, "upper_mark_eV": -0.5}, "W 5d": {"electrons_per_atom": 3.0, "centre_eV": -5.11, "lower_mark_eV": -6.4, "upper_mark_eV": -2.5}, "O 2p": {"electrons_per_atom": 4.9, "centre_eV": -3.57, "lower_mark_eV": -6.0, "upper_mark_eV": -1.3}}, "shares_within_0.3_eV_of_the_valence_band_top_percent": {"Mn 3d": 50, "O 2p": 41, "W 5d": 6, "the rest": 3}, "shares_within_0.3_eV_of_the_conduction_band_bottom_percent": {"W 5d": 67, "O 2p": 19, "Mn 3d": 1, "the rest": 13}, "shares_of_the_highest_filled_state_percent": {"Mn 3d": 47, "O 2p": 45, "W 5d": 6, "the rest": 2}, "shares_of_the_lowest_empty_state_percent": {"W 5d": 68, "O 2p": 17, "Mn 3d": 1, "the rest": 14}}, "ground_state": {"method": "r²SCAN+U+rVV10", "program": "our DFT code", "energy_above_hull_meV_per_atom": 69, "magnetic_order": "antiferromagnetic"}, "notes_on_the_results": {"notes": ["The remaining notes are on the crystal's structure and ground state.", "The crystal's relaxation moved far from the starting structure.", "The crystal's strongest bonds, judged by their lengths, formed layers before its relaxation, and now form a three-dimensional network.", "The crystal lies 69 meV per atom above another structure of this formula, a measured one (COD 9013908) in space group P2/c."]}, "run_times": {"this_property": ["Our DFT code, r²SCAN+U+rVV10 single point with density of states (24 atoms, 90 k-points, 840-point k-mesh for the density of states, spin-polarised): 2.0 min on 16 vCPUs (AMD EPYC)."]}}